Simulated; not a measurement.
{"formula": "VTe2", "space_group": "P-6m2", "property": "magnetic moments under pressure", "method": {"name": "r²SCAN+rVV10, from cells of slightly less and more volume with the shape and atoms relaxed, at 0 K", "program": "dft", "known_error": "In our tests of r²SCAN on three strongly magnetic metals, the net moment's fall with pressure was within 12% of the measured one in two of them, but three times too small in YFe₂, and in 29 crystals whose d ln m/d ln V was 1 or more, another meta-GGA found no magnetic order in half, and typically differed by a factor of two in the rest."}, "notes": ["The values leave out spin–orbit coupling.", "The remaining notes are on the crystal's structure and ground state.", "r²SCAN+rVV10 can give a metal moments that are too large, or that the real one lacks, and can choose the wrong order."], "caution": "Some of these results are doubtful; see the notes after them.", "values": {"log_moment_slope_with_log_volume": null, "hydrostatic_bulk_modulus_GPa": null}, "structure": {"cell": {"a": 3.624, "c": 27.446}, "sites": [["V", "1a", 0, 0, 0], ["V", "1d", "1/3", "2/3", 0.5], ["V", "2g", 0, 0, 0.2496], ["Te", "2g", 0, 0, 0.4372], ["Te", "2h", "1/3", "2/3", 0.0628], ["Te", "2i", "2/3", "1/3", 0.187], ["Te", "2i", "2/3", "1/3", 0.3126]], "relaxed_in": "r²SCAN+rVV10", "starting_structure": "a calculated one from the Open Quantum Materials Database"}, "ground_state": {"method": "r²SCAN+rVV10", "program": "dft", "energy_above_hull_meV_per_atom": 138, "magnetic_order": "ferrimagnetic", "kind_of_order_is_decided_in_this_method": false}, "notes_on_the_results": {"notes": ["Under pressure the cell's shape doesn't follow smoothly, so the numbers that follow may be far off, and don't count as results. With 2% less and more volume (steps of 0.02 in ln V), and the shape and atoms relaxed, in the same magnetic order, the pressure changes by +0.50 and −0.37 GPa, which is a bulk modulus of 21.9 GPa. Each 1% of volume changes a by 0.00% and c by 1.01%. The integral of the spin density's size, which is 0.62 μB per atom, changes by +0.49% when squeezed and by −0.58% when stretched, so d ln m/d ln V is −0.27. The net moment changes by 0.000 and −0.003 μB per formula unit.", "Its elastic constants didn't settle whether the structure is mechanically stable, and these results are for it with its symmetry kept.", "The remaining notes are on the crystal's structure and ground state.", "The crystal lies 138 meV per atom above another structure of this formula, one built by analogy with a form of MnTe₂, in space group Pa-3.", "Another structure of this formula, one from the Materials Project in space group P-3m1, lies 34 meV per atom below the crystal.", "The magnetic order is undecided, since the lowest states are too close to rank with confidence. Its opposed V moments are equal, as in an antiferromagnet, and it counts as ferrimagnetic only because no symmetry relates their sites.", "The V ions lie on a symmetry axis and, by a rough count from the net moment, may have their d level partly filled, and no run started from a Jahn–Teller distortion that alternates from ion to ion. So r²SCAN+rVV10 could have missed a gap that needs such a distortion, or an order of the orbitals or charges.", "The ground state's bands, in r²SCAN+rVV10, touch or overlap only slightly, and that functional can close a real gap."]}, "run_times": {"this_property": ["r²SCAN+rVV10 relaxation in a fixed cell, 7 runs (12 atoms, 392 k-points, spin-polarised): from 24 s (2 steps) to 84 s (3 steps) on 16 vCPUs, summing to 6.9 min."]}}